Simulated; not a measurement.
{"formula": "Ca2LaMoO6", "space_group": "P2_1/c", "property": "magnetic ground state among collinear orders", "method": {"name": "r²SCAN+U (U = 2.7 eV on Mo)", "program": "dft", "known_error": "On oxides and halides with a U in our tests, it told rightly whether a magnet has a net moment or is an antiferromagnet in 158 of 184, missed measured ordered moments by 0.3 μB on average, and gave an order to 10 of 11 that really have none. Its competing phases and elements may have used one too. Put on one zero, their energies agreed within 0.13 meV per atom in nine of ten, but about one magnetic run in fifty ended in another state."}, "notes": ["The moments are spins alone, and a site's is that within a sphere whose radius is about 0.4 of its atom's shortest bond. That holds only a third to three quarters of a 4d or 5d ion's spin.", "The gap in r²SCAN+U may be too narrow, but a U on Mo or W can also open a gap in a crystal that is really a metal.", "A U can give moments to a compound with one d electron that really has none, as it does the metal SrVO₃, and VO₂, whose ions really pair."], "caution": "Some of these results are doubtful; see the notes after them.", "values": {"magnetic_order": "ferromagnetic", "kind_of_order_is_decided_in_this_method": false, "net_moment_μB_per_formula_unit": 1.0, "magnetisation_T": 0.084, "site_moments_μB": {"Mo": 0.53}, "list_of_orders": [{"order": "spins opposed in all of the Mo–Mo pairs at 5.61 Å, half at 5.81 Å and none at 5.98 Å", "energy_meV_per_magnetic_atom": -0.1}, {"order": "parallel spins", "energy_meV_per_magnetic_atom": 0}, {"order": "spins opposed in none of the Mo–Mo pairs at 5.61 Å, half at 5.81 Å and all at 5.98 Å", "energy_meV_per_magnetic_atom": 0.6}, {"order": "spins opposed in half of the Mo–Mo pairs at 5.61 Å, half at 5.81 Å and all at 5.98 Å", "energy_meV_per_magnetic_atom": 0.8}]}, "structure": {"cell": {"a": 5.608, "b": 5.981, "c": 9.964, "beta": 124.37}, "sites": [["Ca", "4e", 0.2283, 0.0523, 0.7379], ["La", "2a", 0, 0, 0], ["Mo", "2d", 0.5, 0, 0.5], ["O", "4e", 0.1694, 0.1598, 0.4566], ["O", "4e", 0.2492, 0.7197, 0.4149], ["O", "4e", 0.3999, 0.0769, 0.2755]], "relaxed_in": "r²SCAN+U (U = 2.7 eV on Mo)", "starting_structure": "a guess, made by putting other elements into a known structure and scaling its cell"}, "ground_state": {"method": "r²SCAN+U", "program": "dft", "energy_above_hull_meV_per_atom": 85}, "notes_on_the_results": {"notes": ["By their coarse meshes of k-points, the list's energies can be several meV off.", "The crystal's relaxation moved far from the starting structure.", "The magnetic order is undecided, since the lowest states are too close to rank with confidence. One of them has opposed spins and no net moment, and the values are for another.", "No state is clearly lower than this one, of those found from ten collinear starts. The list's distances and energies, per Mo, are from rougher runs with fewer k-points, on the structure relaxed from parallel spins. With the full k-points, and relaxed only where that promised a gain, the best other state lies 0.1 meV per Mo lower. That is so slight that parallel spins are shown by convention. The gap depends on the order: in r²SCAN+U and on the same k-points, another state, with opposed spins and no net moment, has a gap that is 0.37 eV wider. The list leaves out further states, from +1.2 up.", "The electrons with a U may settle in several states, and this is the lowest that a search found in this cell. A run that starts from free atoms' orbitals, with high parallel spins, ends instead in another insulating state. That lies 3 meV per atom above the lowest state that a search of the orbitals finds, with both on a starting guess that a learned potential had relaxed and DFT hadn't."]}}